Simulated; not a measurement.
{"material": "an amorphous solid of 5.0% Ga, 20.0% Ge, 75.0% Se by atoms", "nominal_atomic_percent": {"Ga": 5.0, "Ge": 20.0, "Se": 75.0}, "how_its_cells_were_made": "A learned potential (a NEP) cooled 6 melts of about 100 atoms (starting temperature 1200 K) at 0.7 K/ps, under 0.3 GPa, and another, PET-MAD, annealed them. VASP, in r²SCAN+rVV10 without spin, then relaxed each glass's atoms and volume at 0 K. The melts were cooled under a load, which was chosen to bring six trial glasses near their measured densities. So fast a quench leaves more disorder than a real glass has, and the composition may really crystallise or unmix.", "cell": "Number 4 of 6. One cell's values scatter about the glass's.", "atoms_in_the_cell": {"Ga": 6, "Ge": 20, "Se": 76}, "structure": {"method": "A learned potential's quench, last relaxed in r²SCAN+rVV10 by our DFT code.", "cubic_cell_side_angstrom": 14.521, "positions_angstrom": {"Ga": [[2.15, 13.89, 10.37], [11.81, 6.38, 6.28], [5.08, 1.3, 9.81], [11.99, 8.3, 0.21], [10.12, 1.15, 13.34], [8.21, 4.81, 12.01]], "Ge": [[9.25, 6.92, 9.22], [2.8, 12.78, 2.77], [5.09, 0.92, 1.72], [2.96, 6.49, 6.23], [5.33, 13.97, 5.01], [10.65, 12.76, 8.58], [9.11, 8.34, 12.74], [8.32, 13.82, 1.13], [10.78, 11.28, 1.92], [11.42, 1.35, 6.58], [11.57, 9.41, 7.31], [3.09, 13.11, 7.53], [8.21, 6.01, 5.63], [0.38, 5.5, 1.39], [5.33, 5.63, 3.91], [13.15, 1.81, 11.43], [13.0, 4.01, 4.04], [7.83, 0.41, 7.51], [6.18, 2.55, 13.0], [2.25, 8.12, 8.76]], "Se": [[8.1, 7.45, 3.72], [4.16, 9.55, 12.63], [8.78, 13.93, 9.41], [0.44, 5.51, 10.1], [11.99, 2.97, 8.24], [11.45, 8.7, 12.47], [2.56, 13.45, 13.75], [12.15, 13.66, 6.97], [7.94, 7.6, 7.36], [11.2, 1.52, 0.92], [13.55, 3.64, 12.92], [9.14, 1.34, 2.07], [9.18, 1.33, 5.81], [1.75, 5.24, 13.98], [8.45, 2.96, 13.64], [2.77, 11.58, 0.7], [5.99, 13.61, 0.6], [9.69, 10.73, 7.82], [11.74, 12.17, 14.45], [9.19, 13.44, 13.5], [0.42, 0.32, 14.47], [8.91, 6.26, 13.77], [10.86, 1.45, 11.11], [4.43, 13.42, 9.52], [3.66, 10.88, 6.85], [14.11, 8.6, 2.95], [11.96, 12.54, 10.56], [8.66, 12.03, 2.63], [3.49, 10.12, 9.11], [3.43, 0.37, 6.02], [6.79, 13.01, 6.56], [9.43, 4.71, 9.94], [2.7, 4.22, 5.49], [13.66, 13.25, 3.76], [13.98, 11.6, 0.52], [0.13, 3.39, 2.43], [1.66, 12.19, 12.04], [1.14, 12.16, 4.35], [3.77, 6.43, 0.12], [10.18, 4.72, 5.79], [0.96, 7.79, 10.71], [10.29, 8.97, 1.7], [3.13, 2.66, 9.71], [3.43, 4.34, 3.26], [13.62, 10.51, 7.83], [7.79, 9.92, 14.03], [13.98, 2.17, 9.21], [1.96, 1.5, 11.4], [13.87, 5.28, 5.81], [12.45, 1.72, 4.44], [1.37, 7.11, 2.84], [0.94, 13.42, 8.38], [13.03, 10.47, 10.12], [6.88, 6.13, 2.2], [3.71, 6.25, 8.47], [6.28, 1.25, 3.75], [12.5, 5.86, 0.8], [5.84, 4.43, 11.63], [6.28, 10.61, 12.38], [4.6, 7.21, 12.62], [2.76, 0.56, 2.25], [11.43, 8.47, 5.17], [13.57, 14.31, 12.73], [4.76, 11.98, 3.83], [6.56, 2.22, 8.21], [8.14, 8.51, 10.57], [14.27, 9.23, 0.6], [4.44, 7.65, 4.8], [12.27, 11.34, 3.81], [11.33, 5.41, 2.93], [4.92, 2.94, 0.51], [1.13, 7.97, 6.66], [11.65, 7.33, 8.65], [6.48, 4.42, 5.59], [12.97, 5.22, 11.29], [5.87, 0.51, 11.94]]}}, "density": {"method": "The volume that VASP's r²SCAN+rVV10 gave after the learned potential's quench.", "known_error": "It was about 4% under the measured density in 32 chalcogenide glasses and films.", "g_per_cm3": 4.27}, "thermal_conductivity": {"method": "Calculated by the harmonic theory of Allen and Feldman, in r²SCAN+rVV10 without spin, by our plane-wave PAW DFT code. That relaxed the cell's atoms again at its volume, to 0.003 eV/Å, and found its force constants by perturbation theory, at 420 eV and Γ. They were interpolated to 4×4×4 wavevectors, with the long-ranged forces of the Born charges. A mode's diffusivity sums its couplings to the others by the heat flux, and we gave that sum's delta function a Gaussian's standard deviation of 0.38 meV, which is four spacings of the lower half of the modes. The modes have Bose–Einstein statistics, and the structure is frozen at every temperature. Anharmonicity, the long free paths of sound waves, any electrons' heat and a film's interfaces are left out.", "known_error": "It usually reads low, and it failed its check on changes. For about 35 chalcogenide glasses and films at room temperature, it gave a median of about 0.75 of the measured value, and 0.6 to 1.15 for eight in ten. Most bulk selenides read about 0.7, as did Ge₂Sb₂Te₅, the best-measured film, while one laboratory's films and two Te-rich glasses mostly read high. It followed the changes among bulk Ge–Ga–Se glasses, but among like tellurides it did worse than assuming none. Other temperatures are unchecked, and many such glasses soften or crystallise below 600 K.", "at_300_k_w_per_m_k": 0.161, "along_x_y_and_z_at_300_k_w_per_m_k": [0.166, 0.151, 0.167], "by_temperature_w_per_m_k": {"100 K": 0.142, "150 K": 0.153, "200 K": 0.158, "250 K": 0.16, "300 K": 0.161, "400 K": 0.163, "500 K": 0.164, "600 K": 0.164}}, "dielectric_response": {"method": "Perturbation theory in r²SCAN+rVV10 by our DFT code, on one shifted k-point, with the ions' part from the harmonic modes at Γ. One soft mode can dominate that part in a cell.", "known_error": "These weren't checked against measurements, and defect levels in a quenched cell's gap can inflate them. In 99 chalcogenide cells the electronic constant was a median 6% above that of a method in VASP, and the static one 9%.", "electronic_dielectric_constant": 6.67, "static_dielectric_constant": 9.58, "mean_born_charges_e": {"Ga": 2.34, "Ge": 2.53, "Se": -0.85}}, "run_times": ["r²SCAN+rVV10 relaxation, perturbation theory with a field and Allen–Feldman sums in our DFT code (102 atoms): 4,531 s on 16 vCPUs (AMD EPYC)."]}